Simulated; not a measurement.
{"formula": "Ca3Ir2Ga2", "space_group": "Pbcm", "property": "electric field gradients and quadrupole couplings", "method": {"name": "r²SCAN", "program": "dft", "known_error": "These runs use's own PAW data, which differ from the ground state's."}, "notes": ["The gradients are for atoms at rest. Vzz is the tensor's principal value of largest size. A coupling is the size of eQVzz/h, for the isotope's tabulated quadrupole moment Q (Stone, IAEA, INDC(NDS)-0833, 2021). A site's number counts its element's sites in the structure's order.", "Spin–orbit coupling is left out, which can move the gradients at and beside Ir. In our tests it moved some heavy elements' by next to nothing, and Bi's in Bi₂Se₃ by over half."], "caution": "Some of these results are doubtful; see the notes after them.", "structure": {"cell": {"a": 5.756, "b": 7.775, "c": 13.787}, "sites": [["Ca", "4d", 0.1279, 0.2413, 0.25], ["Ca", "8e", 0.3591, 0.6068, 0.5963], ["Ir", "8e", 0.1436, 0.5262, 0.0926], ["Ga", "4c", 0.0959, 0.25, 0], ["Ga", "4d", 0.3364, 0.5856, 0.25]], "relaxed_in": "r²SCAN", "starting_structure": "a calculated one from the Alexandria database"}, "values": {"sites": {"Ca1": {"Vzz_1e21_V_per_m2": 3.12, "asymmetry": 0.56, "isotope": "43Ca", "quadrupole_coupling_size_MHz": 3.07, "highest_NQR_line_MHz": 0.638}, "Ca2": {"Vzz_1e21_V_per_m2": 4.06, "asymmetry": 0.96, "isotope": "43Ca", "quadrupole_coupling_size_MHz": 4.01, "highest_NQR_line_MHz": 0.773}, "Ir": {"Vzz_1e21_V_per_m2": -27.5, "asymmetry": 0.83, "Vzz_axis": "towards a neighbouring Ga", "isotope": "191Ir", "quadrupole_coupling_size_MHz": 543, "highest_NQR_line_MHz": 302}, "Ga1": {"Vzz_1e21_V_per_m2": -8.85, "asymmetry": 0.6, "isotope": "69Ga", "quadrupole_coupling_size_MHz": 36.6, "highest_NQR_line_MHz": 19.4}, "Ga2": {"Vzz_1e21_V_per_m2": -13.0, "asymmetry": 0.7, "isotope": "69Ga", "quadrupole_coupling_size_MHz": 54.0, "highest_NQR_line_MHz": 29.1}}}, "ground_state": {"method": "r²SCAN", "program": "dft", "energy_above_hull_meV_per_atom": 0, "magnetic_order": "none"}, "notes_on_the_results": {"notes": ["By Löwdin's projections in the DFT code, Ir's d orbitals hold 8.26 electrons, and dxy + dx²−y² − (dxz + dyz)/2 − dz² is +0.16, with z along the axis of Vzz. These counts move charge from anions to cations, so they compare only between sites with like neighbours, and to about 0.03 electron. A positive imbalance makes Vzz more positive, but uneven p orbitals, which aren't counted, often outweigh it.", "The gradient at Ir is less sure than the known error says.", "At Ca1, Ca2, Ga1 and Ga2, a coarser mesh of k-points may change the gradient by up to a quarter, or by 0.04 × 10²¹ V/m² where it is small.", "Where the asymmetry is near 1, Vzz's sign and axis say little."]}, "run_times": {"this_property": ["r²SCAN single point with electric field gradients (28 atoms, 168 k-points): 5.2 min on 4 vCPUs (Intel Xeon).", "r²SCAN single point with electric field gradients on a coarser k-mesh as a check (28 atoms, 108 k-points): 2.3 min on 4 vCPUs (Intel Xeon).", "r²SCAN single point (28 atoms, 150 k-points): 47 s on 16 vCPUs (Intel Xeon).", "Together these used 43 vCPU-minutes."]}}